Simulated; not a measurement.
{"material": "monolayer arsenene on RuO₂(110)", "family": "contacts to monolayer semiconductors", "design": {"channel": "arsenene", "contact": "RuO2", "face": null}, "system": "monolayer arsenene on RuO₂(110)", "channel": "arsenene", "contact": "RuO₂", "contact_structure": "rutile", "contact_face": "(110)", "method": "One unstrained sheet on a slab of the contact, relaxed in r²SCAN+rVV10 by our DFT code, with 0.1 eV of Gaussian smearing, from a structure that the learned potential PET-MAD had chosen and relaxed. The free sheet's HSE06 band edges, with spin–orbit shifts from r²SCAN in VASP, are placed by the electrostatic potential at the sheet's innermost atoms. The values are the cells' weighted mean.", "check_against_measurements": {"summary": "Against published spectra of 18 monolayers on clean conductors (such as those of Bruix et al.), hole barriers were 0.20 eV off (root mean square, and 0.64 at worst), and the change from one channel to another 0.13 eV off, while three monolayer transistors' electron barriers (Xing et al. and Liu et al.) were 0.16 to 0.63 eV under the calculated ones. The change from one contact to another is much less sure: in those spectra it was 0.23 eV off, no better than predicting no change (0.20), and in devices, mostly of thicker flakes that were calculated as one sheet, it was 0.34 eV off against 0.42, a gain that rests on one laboratory's series, with only 5 of 14 large calculated changes measured at half their size or more. One more measured contact gave no result, as its relaxation didn't settle. A later comparison, with one spectrum each of MoSSe, WSSe, PtTe₂, phosphorene, arsenene and PbI₂ (such as that of Sakano et al.), was worse: their hole barriers were 0.38 eV off (0.73 for phosphorene), and a change of channel 0.41 eV, against 0.73 for predicting none. Beyond those, only the dichalcogenides of Mo and W, PtSe₂, InSe and GaSe were compared. The other properties, the metallic compounds and most of the other contacts weren't.", "properties": {"electron barrier": {"bar": "missed, with an error of 0.23 eV in a change of contact in spectra, against 0.20 for predicting no change, though it met the bar in devices and, over all the spectra, for a change of channel", "least_change_taken_as_resolved": "0.45 eV"}, "hole barrier": {"bar": "missed, with an error of 0.23 eV in a change of contact in spectra, against 0.20 for predicting no change, though it met the bar in devices and, over all the spectra, for a change of channel", "least_change_taken_as_resolved": "0.45 eV"}}, "failed": {"a barrier's change between two contacts, against spectra": "an error in a change of 0.23 eV, against a bar of 0.40 and 0.20 for predicting no change, though it beat that against devices"}}, "limits": "This is an ideal, clean and static contact to an undoped sheet, unlike a metal that is evaporated straight onto one. The free sheet's edges are moved rigidly, which leaves out the contact's screening of the gap and the mixing of their states. Barriers read from transistors can be far lower. Only pure Fe, Co and Ni have spin, and no charge density wave is looked for, though a contact's free top layer can relax into one. The sheet can shift one thin slab's work function by up to about 0.3 eV.", "caution": "Some of these results are doubtful; see the notes after them.", "definitions": "The electron barrier is the sheet's conduction edge less the Fermi level, and the hole barrier the Fermi level less its valence edge. The spacing is between the two facing planes of atoms. The work of separation parts the two without letting either relax.", "free_sheet": {"structure": "buckled honeycomb", "lattice_A": [3.559, 3.559], "ionisation_energy_eV": 5.683, "electron_affinity_eV": 3.578}, "values": {"electron_barrier_eV": 0.475, "hole_barrier_eV": 1.63, "work_function_of_slab_underside_eV": 5.472, "vacuum_level_change_on_adding_sheet_eV": -1.202, "rigid_work_of_separation_J_per_m2": 1.482, "spacing_between_outer_planes_A": 1.444}, "cells": [{"contact_thickness": "9 planes", "contact_strains": [-0.0073, -0.0137], "area_A2": 76.8, "weight": 0.5, "values": {"electron_barrier_eV": 0.474, "hole_barrier_eV": 1.631, "work_function_of_slab_underside_eV": 5.456, "vacuum_level_change_on_adding_sheet_eV": -1.189, "rigid_work_of_separation_J_per_m2": 1.481, "spacing_between_outer_planes_A": 1.444}, "largest_force_eV_per_A": 0.032, "structure_from_learned_potential": {"cell_A": [[0.0, 6.165, 0.0], [-12.458, -3.083, 0.0], [0.0, 0.0, 25.853]], "symbols": ["As", "As", "As", "As", "As", "As", "As", "As", "As", "As", "As", "As", "As", "As", "O", "O", "O", "O", "O", "O", "O", "O", "O", "O", "O", "O", "Ru", "Ru", "Ru", "Ru", "Ru", "Ru", "Ru", "Ru", "O", "O", "O", "O", "O", "O", "O", "O", "O", "O", "O", "O", "O", "O", "O", "O", "Ru", "Ru", "Ru", "Ru", "Ru", "Ru", "Ru", "Ru", "O", "O", "O", "O", "O", "O", "O", "O", "O", "O", "O", "O", "O", "O", "O", "O", "Ru", "Ru", "Ru", "Ru", "Ru", "Ru", "Ru", "Ru", "O", "O", "O", "O"], "positions_A": [[-15.557, 3.147, 17.169], [-13.974, 4.431, 18.54], [-12.098, 3.26, 17.527], [-10.135, 4.377, 18.516], [-13.892, 6.418, 17.096], [-12.005, 7.222, 18.495], [-8.496, 3.261, 17.046], [-6.637, 4.143, 18.496], [-10.15, 6.338, 17.044], [-8.522, 7.459, 18.514], [-4.748, 3.34, 17.109], [-3.119, 4.444, 18.852], [-6.557, 6.346, 17.533], [-4.678, 7.515, 18.544], [-0.022, 0.019, 15.828], [-6.213, 0.02, 15.829], [0.03, 3.039, 15.748], [-6.261, 3.04, 15.738], [-1.902, 4.639, 14.503], [-8.139, -1.494, 14.506], [-1.911, 1.557, 14.527], [-8.138, 1.524, 14.519], [-10.552, 1.589, 14.509], [-4.332, 4.64, 14.505], [-10.552, -1.56, 14.526], [-4.322, 1.555, 14.529], [0.008, 4.608, 14.456], [-6.241, -1.558, 14.456], [-0.005, 1.55, 14.448], [-6.228, 1.553, 14.45], [-3.116, 0.014, 14.551], [-9.389, 0.018, 14.5], [-3.118, 3.102, 14.468], [-9.301, 3.1, 14.495], [0.0, 0.0, 13.244], [-6.229, 0.0, 13.244], [0.0, 3.082, 13.244], [-6.229, 3.082, 13.244], [-9.344, 3.082, 12.562], [-3.114, 0.0, 12.562], [-9.344, 0.0, 12.562], [-3.114, 3.082, 12.562], [-11.246, 1.541, 11.314], [-5.017, 4.624, 11.314], [-11.246, -1.541, 11.314], [-5.017, 1.541, 11.314], [-7.441, 1.541, 11.314], [-1.212, 4.624, 11.314], [-7.441, -1.541, 11.314], [-1.212, 1.541, 11.314], [-9.344, 1.541, 11.309], [-3.114, 4.624, 11.309], [-9.344, -1.541, 11.309], [-3.114, 1.541, 11.309], [0.0, 0.0, 11.309], [-6.229, 0.0, 11.309], [0.0, 3.082, 11.309], [-6.229, 3.082, 11.309], [-9.344, 3.082, 10.05], [-3.114, 0.0, 10.05], [-9.344, 0.0, 10.05], [-3.114, 3.082, 10.05], [-6.229, 3.082, 9.392], [0.0, 0.0, 9.392], [-6.229, 0.0, 9.392], [0.0, 3.082, 9.392], [-8.131, 1.541, 8.063], [-1.902, 4.624, 8.063], [-8.131, -1.541, 8.063], [-1.902, 1.541, 8.063], [-4.326, 1.541, 8.063], [-10.556, 1.541, 8.063], [-4.326, 4.624, 8.063], [-10.556, -1.541, 8.063], [-6.229, 1.541, 8.131], [0.0, 4.624, 8.131], [-6.229, -1.541, 8.131], [0.0, 1.541, 8.131], [-9.344, 3.082, 8.131], [-3.114, 0.0, 8.131], [-9.344, 0.0, 8.131], [-3.114, 3.082, 8.131], [-6.229, 3.082, 7.0], [0.0, 0.0, 7.0], [-6.229, 0.0, 7.0], [0.0, 3.082, 7.0]]}, "structure_after_dft": {"cell_A": [[0.0, 6.165, 0.0], [-12.458, -3.083, 0.0], [0.0, 0.0, 25.853]], "symbols": ["As", "As", "As", "As", "As", "As", "As", "As", "As", "As", "As", "As", "As", "As", "O", "O", "O", "O", "O", "O", "O", "O", "O", "O", "O", "O", "Ru", "Ru", "Ru", "Ru", "Ru", "Ru", "Ru", "Ru", "O", "O", "O", "O", "O", "O", "O", "O", "O", "O", "O", "O", "O", "O", "O", "O", "Ru", "Ru", "Ru", "Ru", "Ru", "Ru", "Ru", "Ru", "O", "O", "O", "O", "O", "O", "O", "O", "O", "O", "O", "O", "O", "O", "O", "O", "Ru", "Ru", "Ru", "Ru", "Ru", "Ru", "Ru", "Ru", "O", "O", "O", "O"], "positions_A": [[-15.564, 3.163, 17.199], [-13.973, 4.438, 18.551], [-12.102, 3.281, 17.51], [-10.134, 4.393, 18.513], [-13.895, 6.405, 17.065], [-12.041, 7.247, 18.504], [-8.493, 3.278, 17.046], [-6.622, 4.164, 18.507], [-10.169, 6.359, 17.049], [-8.53, 7.477, 18.511], [-4.769, 3.325, 17.068], [-3.113, 4.439, 18.844], [-6.563, 6.364, 17.514], [-4.691, 7.527, 18.554], [0.01, 0.026, 15.797], [-6.241, 0.027, 15.798], [0.033, 3.036, 15.73], [-6.258, 3.037, 15.728], [-1.888, 4.637, 14.505], [-8.127, -1.492, 14.5], [-1.899, 1.551, 14.518], [-8.127, 1.53, 14.513], [-10.558, 1.592, 14.501], [-4.34, 4.639, 14.505], [-10.558, -1.551, 14.514], [-4.328, 1.551, 14.517], [0.012, 4.609, 14.434], [-6.24, -1.556, 14.434], [-0.002, 1.552, 14.432], [-6.225, 1.553, 14.434], [-3.113, 0.012, 14.532], [-9.377, 0.025, 14.491], [-3.114, 3.1, 14.484], [-9.308, 3.108, 14.49], [0.0, 0.0, 13.226], [-6.229, 0.0, 13.226], [0.0, 3.082, 13.226], [-6.229, 3.082, 13.226], [-9.344, 3.082, 12.551], [-3.114, 0.0, 12.551], [-9.344, 0.0, 12.551], [-3.114, 3.082, 12.551], [-11.246, 1.541, 11.312], [-5.017, 4.624, 11.312], [-11.246, -1.541, 11.312], [-5.017, 1.541, 11.312], [-7.441, 1.541, 11.312], [-1.212, 4.624, 11.312], [-7.441, -1.541, 11.312], [-1.212, 1.541, 11.312], [-9.344, 1.541, 11.31], [-3.114, 4.624, 11.31], [-9.344, -1.541, 11.31], [-3.114, 1.541, 11.31], [0.0, 0.0, 11.31], [-6.229, 0.0, 11.31], [0.0, 3.082, 11.31], [-6.229, 3.082, 11.31], [-9.344, 3.082, 10.046], [-3.114, 0.0, 10.046], [-9.344, 0.0, 10.046], [-3.114, 3.082, 10.046], [-6.229, 3.082, 9.414], [0.0, 0.0, 9.414], [-6.229, 0.0, 9.414], [0.0, 3.082, 9.414], [-8.131, 1.541, 8.072], [-1.902, 4.624, 8.072], [-8.131, -1.541, 8.072], [-1.902, 1.541, 8.072], [-4.326, 1.541, 8.072], [-10.556, 1.541, 8.072], [-4.326, 4.624, 8.072], [-10.556, -1.541, 8.072], [-6.229, 1.541, 8.142], [0.0, 4.624, 8.142], [-6.229, -1.541, 8.142], [0.0, 1.541, 8.142], [-9.344, 3.082, 8.142], [-3.114, 0.0, 8.142], [-9.344, 0.0, 8.142], [-3.114, 3.082, 8.142], [-6.229, 3.082, 7.032], [0.0, 0.0, 7.032], [-6.229, 0.0, 7.032], [0.0, 3.082, 7.032]]}}, {"contact_thickness": "12 planes", "contact_strains": [-0.0073, -0.0137], "area_A2": 76.8, "weight": 0.5, "values": {"electron_barrier_eV": 0.476, "hole_barrier_eV": 1.628, "work_function_of_slab_underside_eV": 5.487, "vacuum_level_change_on_adding_sheet_eV": -1.214, "rigid_work_of_separation_J_per_m2": 1.483, "spacing_between_outer_planes_A": 1.443}, "largest_force_eV_per_A": 0.011, "structure_from_learned_potential": {"cell_A": [[0.0, 6.165, 0.0], [-12.458, -3.083, 0.0], [0.0, 0.0, 29.036]], "symbols": ["As", "As", "As", "As", "As", "As", "As", "As", "As", "As", "As", "As", "As", "As", "O", "O", "O", "O", "O", "O", "O", "O", "O", "O", "O", "O", "Ru", "Ru", "Ru", "Ru", "Ru", "Ru", "Ru", "Ru", "O", "O", "O", "O", "O", "O", "O", "O", "O", "O", "O", "O", "O", "O", "O", "O", "Ru", "Ru", "Ru", "Ru", "Ru", "Ru", "Ru", "Ru", "O", "O", "O", "O", "O", "O", "O", "O", "O", "O", "O", "O", "O", "O", "O", "O", "Ru", "Ru", "Ru", "Ru", "Ru", "Ru", "Ru", "Ru", "O", "O", "O", "O", "O", "O", "O", "O", "O", "O", "O", "O", "O", "O", "O", "O", "Ru", "Ru", "Ru", "Ru", "Ru", "Ru", "Ru", "Ru", "O", "O", "O", "O"], "positions_A": [[-15.556, 3.146, 20.353], [-13.971, 4.43, 21.72], [-12.098, 3.26, 20.703], [-10.133, 4.377, 21.692], [-13.889, 6.418, 20.275], [-12.001, 7.223, 21.672], [-8.489, 3.262, 20.226], [-6.63, 4.144, 21.677], [-10.146, 6.339, 20.224], [-8.518, 7.459, 21.694], [-4.742, 3.34, 20.29], [-3.119, 4.442, 22.036], [-6.553, 6.347, 20.713], [-4.676, 7.516, 21.726], [-0.034, 0.018, 19.005], [-6.209, 0.02, 19.008], [0.028, 3.039, 18.927], [-6.259, 3.041, 18.916], [-1.903, 4.639, 17.679], [-8.139, -1.493, 17.685], [-1.912, 1.557, 17.703], [-8.139, 1.525, 17.698], [-10.553, 1.59, 17.688], [-4.332, 4.64, 17.682], [-10.553, -1.56, 17.706], [-4.322, 1.554, 17.706], [0.007, 4.608, 17.634], [-6.241, -1.558, 17.636], [-0.006, 1.55, 17.627], [-6.228, 1.553, 17.629], [-3.116, 0.013, 17.725], [-9.39, 0.019, 17.678], [-3.119, 3.102, 17.645], [-9.3, 3.101, 17.672], [0.0, 0.0, 16.422], [-6.229, 0.0, 16.422], [0.0, 3.082, 16.422], [-6.229, 3.082, 16.422], [-9.344, 3.082, 15.741], [-3.114, 0.0, 15.741], [-9.344, 0.0, 15.741], [-3.114, 3.082, 15.741], [-11.246, 1.541, 14.491], [-5.017, 4.624, 14.491], [-11.246, -1.541, 14.491], [-5.017, 1.541, 14.491], [-7.441, 1.541, 14.491], [-1.212, 4.624, 14.491], [-7.441, -1.541, 14.491], [-1.212, 1.541, 14.491], [-9.344, 1.541, 14.493], [-3.114, 4.624, 14.493], [-9.344, -1.541, 14.493], [-3.114, 1.541, 14.493], [0.0, 0.0, 14.493], [-6.229, 0.0, 14.493], [0.0, 3.082, 14.493], [-6.229, 3.082, 14.493], [-9.344, 3.082, 13.256], [-3.114, 0.0, 13.256], [-9.344, 0.0, 13.256], [-3.114, 3.082, 13.256], [-6.229, 3.082, 12.546], [0.0, 0.0, 12.546], [-6.229, 0.0, 12.546], [0.0, 3.082, 12.546], [-8.131, 1.541, 11.315], [-1.902, 4.624, 11.315], [-8.131, -1.541, 11.315], [-1.902, 1.541, 11.315], [-4.326, 1.541, 11.315], [-10.556, 1.541, 11.315], [-4.326, 4.624, 11.315], [-10.556, -1.541, 11.315], [-6.229, 1.541, 11.307], [0.0, 4.624, 11.307], [-6.229, -1.541, 11.307], [0.0, 1.541, 11.307], [-9.344, 3.082, 11.307], [-3.114, 0.0, 11.307], [-9.344, 0.0, 11.307], [-3.114, 3.082, 11.307], [-6.229, 3.082, 10.049], [0.0, 0.0, 10.049], [-6.229, 0.0, 10.049], [0.0, 3.082, 10.049], [-3.114, 3.082, 9.394], [-9.344, 3.082, 9.394], [-3.114, 0.0, 9.394], [-9.344, 0.0, 9.394], [-5.017, 1.541, 8.062], [-11.246, 1.541, 8.062], [-5.017, 4.624, 8.062], [-11.246, -1.541, 8.062], [-1.212, 1.541, 8.062], [-7.441, 1.541, 8.062], [-1.212, 4.624, 8.062], [-7.441, -1.541, 8.062], [-3.114, 1.541, 8.13], [-9.344, 1.541, 8.13], [-3.114, 4.624, 8.13], [-9.344, -1.541, 8.13], [-6.229, 3.082, 8.13], [0.0, 0.0, 8.13], [-6.229, 0.0, 8.13], [0.0, 3.082, 8.13], [-3.114, 3.082, 7.0], [-9.344, 3.082, 7.0], [-3.114, 0.0, 7.0], [-9.344, 0.0, 7.0]]}, "structure_after_dft": {"cell_A": [[0.0, 6.165, 0.0], [-12.458, -3.083, 0.0], [0.0, 0.0, 29.036]], "symbols": ["As", "As", "As", "As", "As", "As", "As", "As", "As", "As", "As", "As", "As", "As", "O", "O", "O", "O", "O", "O", "O", "O", "O", "O", "O", "O", "Ru", "Ru", "Ru", "Ru", "Ru", "Ru", "Ru", "Ru", "O", "O", "O", "O", "O", "O", "O", "O", "O", "O", "O", "O", "O", "O", "O", "O", "Ru", "Ru", "Ru", "Ru", "Ru", "Ru", "Ru", "Ru", "O", "O", "O", "O", "O", "O", "O", "O", "O", "O", "O", "O", "O", "O", "O", "O", "Ru", "Ru", "Ru", "Ru", "Ru", "Ru", "Ru", "Ru", "O", "O", "O", "O", "O", "O", "O", "O", "O", "O", "O", "O", "O", "O", "O", "O", "Ru", "Ru", "Ru", "Ru", "Ru", "Ru", "Ru", "Ru", "O", "O", "O", "O"], "positions_A": [[-15.566, 3.164, 20.382], [-13.971, 4.441, 21.731], [-12.106, 3.282, 20.687], [-10.144, 4.395, 21.691], [-13.894, 6.407, 20.244], [-12.047, 7.251, 21.687], [-8.494, 3.283, 20.228], [-6.62, 4.168, 21.689], [-10.174, 6.364, 20.229], [-8.526, 7.479, 21.69], [-4.777, 3.326, 20.243], [-3.113, 4.442, 22.03], [-6.564, 6.365, 20.69], [-4.698, 7.528, 21.731], [0.012, 0.027, 18.974], [-6.242, 0.027, 18.975], [0.032, 3.036, 18.912], [-6.257, 3.036, 18.911], [-1.888, 4.637, 17.678], [-8.128, -1.492, 17.674], [-1.9, 1.551, 17.692], [-8.127, 1.531, 17.687], [-10.558, 1.591, 17.674], [-4.34, 4.639, 17.678], [-10.557, -1.551, 17.688], [-4.328, 1.55, 17.691], [0.012, 4.608, 17.608], [-6.24, -1.557, 17.608], [-0.002, 1.553, 17.608], [-6.225, 1.554, 17.609], [-3.113, 0.012, 17.698], [-9.376, 0.025, 17.661], [-3.114, 3.1, 17.657], [-9.309, 3.107, 17.659], [0.0, 0.0, 16.402], [-6.229, 0.0, 16.402], [0.0, 3.082, 16.402], [-6.229, 3.082, 16.402], [-9.344, 3.082, 15.725], [-3.114, 0.0, 15.725], [-9.344, 0.0, 15.725], [-3.114, 3.082, 15.725], [-11.246, 1.541, 14.49], [-5.017, 4.624, 14.49], [-11.246, -1.541, 14.49], [-5.017, 1.541, 14.49], [-7.441, 1.541, 14.49], [-1.212, 4.624, 14.49], [-7.441, -1.541, 14.49], [-1.212, 1.541, 14.49], [-9.344, 1.541, 14.487], [-3.114, 4.624, 14.487], [-9.344, -1.541, 14.487], [-3.114, 1.541, 14.487], [0.0, 0.0, 14.487], [-6.229, 0.0, 14.487], [0.0, 3.082, 14.487], [-6.229, 3.082, 14.487], [-9.344, 3.082, 13.242], [-3.114, 0.0, 13.242], [-9.344, 0.0, 13.242], [-3.114, 3.082, 13.242], [-6.229, 3.082, 12.547], [0.0, 0.0, 12.547], [-6.229, 0.0, 12.547], [0.0, 3.082, 12.547], [-8.131, 1.541, 11.305], [-1.902, 4.624, 11.305], [-8.131, -1.541, 11.305], [-1.902, 1.541, 11.305], [-4.326, 1.541, 11.305], [-10.556, 1.541, 11.305], [-4.326, 4.624, 11.305], [-10.556, -1.541, 11.305], [-6.229, 1.541, 11.305], [0.0, 4.624, 11.305], [-6.229, -1.541, 11.305], [0.0, 1.541, 11.305], [-9.344, 3.082, 11.305], [-3.114, 0.0, 11.305], [-9.344, 0.0, 11.305], [-3.114, 3.082, 11.305], [-6.229, 3.082, 10.045], [0.0, 0.0, 10.045], [-6.229, 0.0, 10.045], [0.0, 3.082, 10.045], [-3.114, 3.082, 9.41], [-9.344, 3.082, 9.41], [-3.114, 0.0, 9.41], [-9.344, 0.0, 9.41], [-5.017, 1.541, 8.07], [-11.246, 1.541, 8.07], [-5.017, 4.624, 8.07], [-11.246, -1.541, 8.07], [-1.212, 1.541, 8.07], [-7.441, 1.541, 8.07], [-1.212, 4.624, 8.07], [-7.441, -1.541, 8.07], [-3.114, 1.541, 8.142], [-9.344, 1.541, 8.142], [-3.114, 4.624, 8.142], [-9.344, -1.541, 8.142], [-6.229, 3.082, 8.142], [0.0, 0.0, 8.142], [-6.229, 0.0, 8.142], [0.0, 3.082, 8.142], [-3.114, 3.082, 7.029], [-9.344, 3.082, 7.029], [-3.114, 0.0, 7.029], [-9.344, 0.0, 7.029]]}}], "notes_on_the_results": {"notes": ["the sheet is chemically bound, by over 1 J/m², so mixed states may lie in its gap, and the barriers only say where the free sheet's edges would lie"]}, "run_times": ["starting structure from the learned potential PET-MAD, 2 runs (86 to 110 atoms): 69 to 78 s each on 16 vCPUs (Intel Xeon).", "r²SCAN+rVV10 relaxation in our DFT code (86 atoms): 334 s on 16 vCPUs (AMD EPYC).", "r²SCAN+rVV10 single point in our DFT code, 2 runs (86 to 110 atoms): 196 to 199 s each on 60 vCPUs (AMD EPYC, Intel Xeon).", "r²SCAN+rVV10 single points on the whole and its two parts in our DFT code (86 atoms): 441 s on 16 vCPUs (Intel Xeon).", "r²SCAN+rVV10 relaxation in our DFT code (110 atoms): 315 s on 60 vCPUs (AMD EPYC).", "r²SCAN+rVV10 single points on the whole and its two parts in our DFT code (110 atoms): 283 s on 60 vCPUs (Intel Xeon)."]}